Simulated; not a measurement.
{"formula": "AgCdAlTe3", "space_group": "Cm", "property": "band gap", "method": {"name": "HSE06, without phonons or spin–orbit coupling, but for the values that name the coupling", "program": "dft", "known_error": "In our tests on 80 compounds of Cu or Ag, HSE06 missed the measured gap by 0.35 eV on average, and was usually too narrow."}, "notes": ["The change that spin–orbit coupling makes to the gap is from HSE06 made self-consistent with it.", "Coordinates of k are in the reciprocal axes of the conventional cell."], "values": {"band_gap_eV": 1.33, "gap_type": "indirect, but nearly direct", "valence_top_at": "zone-boundary point k = (1, 0, 0)", "conduction_bottom_at": "Γ", "least_direct_gap_eV": 1.34, "least_direct_gap_at": "Γ", "band_gap_with_spin_orbit_eV": 1.21, "gap_type_with_spin_orbit": "direct, or nearly so", "least_direct_gap_with_spin_orbit_eV": 1.21}, "structure": {"cell": {"a": 14.83, "b": 4.424, "c": 6.44, "beta": 115.73}, "sites": [["Ag", "2a", 0, 0, 0], ["Cd", "2a", 0.3284, 0, 0.3257], ["Al", "2a", 0.6596, 0, 0.6422], ["Te", "2a", 0.1603, 0, 0.8836], ["Te", "2a", 0.5016, 0, 0.2561], ["Te", "2a", 0.8243, 0, 0.59]], "relaxed_in": "r²SCAN+rVV10", "starting_structure": "a calculated one, made by putting other elements into a structure from the Materials Project or the Crystallography Open Database and relaxing it with the learned potential PET-OMat"}, "ground_state": {"method": "r²SCAN+rVV10", "program": "dft", "energy_above_hull_meV_per_atom": 19, "band_gap_eV": 0.92, "band_gap_with_spin_orbit_eV": 0.84, "magnetic_order": "none"}, "run_times": {"this_property": ["HSE06 single point with band energies, 2 runs (6 atoms): 30 s (30 k-points, bands at 1 k-point) and 59 s (72 k-points, bands at 2 k-points) on 16 vCPUs (AMD EPYC).", "HSE06 single point (6 atoms, 72 k-points): 43 s on 16 vCPUs (AMD EPYC).", "HSE06+SOC single point with band energies (6 atoms, 30 k-points, bands at 1 k-point): 2.4 min on 16 vCPUs (AMD EPYC).", "Together these used 73 vCPU-minutes."]}}